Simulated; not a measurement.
{"property": "capture of carriers at a defect's level", "host": "α-Al₂O₃", "formula": "Al2O3", "space_group": "R-3c", "defect": "C on a site of O next to Cl on a site of O", "symbol": "C_O–Cl_O", "level": "(0/-1)", "method": "Every value is calculated by DFT, and not measured, in our plane-wave PAW DFT code. Each is under its method's name: the screened hybrid HSE06; DD-r²SCAN, which is r²SCAN with a share of 1/ε∞ = 0.322 of unscreened exact exchange; the middle-range hybrid HISS; or plain r²SCAN, whose gap is too narrow. The cell has 190 sites, on r²SCAN's lattice, with one mean-value k-point and smooth cutoffs centred on 510 eV (HSE06 and HISS) and 540 eV (DD-r²SCAN and r²SCAN). Each charge's start came from a search of many sites, shapes and spins in r²SCAN and HSE06, on an earlier build. HSE06 relaxed those starts. To find two states that a downhill path joins, one charge's structure is then given the other charge and relaxed. Each method relaxed both states at those spins, and followed each along the line through the minima, with closed shells kept unpolarised. Lower electronic states were searched for at both minima's structures, and not at the other points. The points take a looser SCF tolerance than the default, which moved a test's energy by under 0.2 meV. Where the carrier leaves its orbital on the defect, the difference of the two curves is extended as a straight line. Levels have Kumagai and Oba's correction (Phys. Rev. B 89, 195205), and count from that method's own band edges. The ions beyond the cell are added, as a second vibration that a point charge displaces, to the relaxation energies, Huang–Rhys factors, light, barriers and cross-sections. Cross-sections follow Alkauskas, Yan and Van de Walle (Phys. Rev. B 90, 075202), on each method's anharmonic curves. All take HSE06's electron–phonon coupling with the bands within 26 meV of the edge, uncorrected for the cell's charge, and a point charge's Sommerfeld factor at HSE06's harmonic mean mass. That analysis is by our own code. There is no spin–orbit coupling, dispersion term, vibrational entropy or narrowing of the gap by vibrations.", "lab_check": {"result": "This kind missed most of the marks that were set before it was compared with measurements. Only its levels passed. The figures are HSE06's, mostly for Si, Ge and GaN, and no gate oxide or silicon nitride was checked.", "levels": "Passed in HSE06 and DD-r²SCAN, and missed in the other two. 55 of 57 were found, and missed by 0.13 eV on average (10% of the gap), and by up to 0.67. DD-r²SCAN's missed by 0.13, HISS's by 0.18 and r²SCAN's by 0.28. Differences within a host missed by 0.14 eV, which is 90% of their mean size, though those over 0.2 eV had the right sign in 93% of pairs. The only three in oxides (Ga₂O₃ and ZnO) were all about 0.4 eV too shallow (34 to 71% of their depth). HSE06's gaps of GaN and AlN are 8% too narrow, and the other hybrids' 5 to 16% too wide. Oxides' gaps may be further off.", "relaxation_energies": "Missed. 20 were too large by 0.17 eV on average (53% of the measured mean), as an offset and not a factor, and the other hybrids' were larger still. In GaN about 0.07 eV of that comes from how the measured ones are defined. Changes within a host were good to 28%, and those over 0.1 eV had the right sign in 96% of pairs. Ten phonon energies were 37% too low, largely as they leave out the ions beyond the cell.", "light": "Missed. All 16 energies were too low, by 0.45 eV on average (17%; DD-r²SCAN's missed by 12% and HISS's by 11%) and by up to 1.3 in ZnO, though changes over 0.2 eV within a host all had the right sign. Ten widths in GaN were within 11% on average, but their order was unreliable.", "cross_sections": "Missed badly. 30 of 44 got a value. The 16 that release under three times their relaxation energy were off by a median factor of 10, and by up to 10⁵. The other 14 were off by a median factor of about 6,000, and by up to 10¹⁰ or more, nearly all too low, as were all 7 at attractive centres.", "barriers": "Missed. The cross-sections' own had a value for only 11, which missed by 0.02 eV on average, or as much as their size. Of the 16 classical barriers on the curves, 8 were under 0.1 eV, and the rest were 0.12 to 2.3 eV. So a high barrier or a small cross-section here doesn't show that the real capture is slow."}, "known_error": "A random sample, of 69 levels of 25 defects, was repeated in HSE06 in a cell about twice as large, at one k-point. In gaps over 2 eV the levels moved by 0.3% of the gap on average, the relaxation energies by 1.5% of their mean and the barriers by 5% of theirs. In narrower gaps those were 1.3%, 7% and 27%, the last mostly in a few cases. Cross-sections typically moved under twofold, but at worst by over 10⁵ (in Ge). By the later, fuller set of those repeats, about one in nine distances between the minima, and one in seven Huang–Rhys factors, moved by 10% or more. Searching 26 crossings in all coordinates changed their barriers by about 20% of their mean, and lowered 5 by over 0.1 eV. In a small cell, VASP's HSE06 repeated 172 sums of the two relaxation energies to 0.3% of their mean in the wider gaps, and to 0.5% in the narrower. In one more it ended in another electronic state, and was 55% higher. A barrier that rests on an extended curve is rough. Searching 61 defects again, with three times the random moves, found a lower state at 7 of their 183 stable charges (4%).", "definitions": "Q is the mass-weighted distance along the straight line from the higher charge's minimum (x = 0) to the lower's (x = 1). A charge's relaxation energy is its energy at the other's structure above its own minimum. Its phonon energy is from the cell's curvature along Q about that minimum, and its Huang–Rhys factor counts the phonons in its relaxation. A barrier on the curves is the least classical energy at which the two states meet, with the carrier at its band's edge. Tunnelling or a crossing off the line can make a real activation energy far lower, and a repulsive centre's field adds to it. Marcus's is (released − λ)²/4λ, for the mean relaxation energy λ, where the two are within twofold. A capture is inverted if it releases more than the final charge's relaxation energy. Light's energies are vertical ones, between the level and that band's edge. They're given where they lie in the gap and both charges keep the carrier on the defect, and don't show that it glows. A width is at half height, for a Gaussian. It takes one vibration along the line for all those in the cell, and so is narrower than they would give wherever soft and stiff ones both take part. A cross-section is for direct capture by many phonons alone, into one final structure, and is the coefficient over √(3kT/m), with the density-of-states mass. It leaves out capture through excited or hydrogen-like states, other vibrations, Auger capture and light, so a real one can be far larger. The carrier is taken to be in its band, though many oxides trap holes by themselves. A host's atom between the sites, with an empty site beside it, has sometimes just swung aside by about 1 Å, with its bonds whole. A small v is a vacancy.", "notes_with_values_in_HSE06_unless_they_name_another_method": ["Some of these results are doubtful; see the notes after them."], "band_gap_eV": {"HSE06": 8.11, "DD-r²SCAN": 10.15, "HISS": 9.45, "r²SCAN": 7.15}, "level_above_valence_band_eV": {"HSE06": 5.29, "DD-r²SCAN": 6.55, "HISS": 6.07, "r²SCAN": 4.59}, "distance_between_the_minima_u½Å": {"HSE06": 1.36, "DD-r²SCAN": 1.39, "HISS": 1.39, "r²SCAN": 1.34}, "longest_move_of_an_atom_Å": {"HSE06": 0.12, "DD-r²SCAN": 0.12, "HISS": 0.12, "r²SCAN": 0.11}, "part_of_each_relaxation_energy_from_ions_beyond_the_cell_eV": 0.39, "states": [{"charge": 0, "net_spin_μB": 1, "structure_in_HSE06": "One C lies on a 4-fold site of O, with 4 Al at 1.90 to 1.97 Å. One Cl lies on a 4-fold site of O, with 4 Al at 2.15 to 2.28 Å, 1 C at 2.62 Å and 6 O at 2.67 to 2.78 Å. Those two atoms are 2.62 Å apart.", "relaxation_energy_eV": {"HSE06": 1.23, "DD-r²SCAN": 1.29, "HISS": 1.3, "r²SCAN": 1.21}, "phonon_energy_meV": {"HSE06": 61, "DD-r²SCAN": 62, "HISS": 62, "r²SCAN": 61}, "Huang_Rhys_factor": {"HSE06": 17.0, "DD-r²SCAN": 18.0, "HISS": 18.0, "r²SCAN": 17.0}}, {"charge": -1, "net_spin_μB": 0, "structure_in_HSE06": "One C lies on a 4-fold site of O, with 4 Al at 1.84 to 1.90 Å. One Cl lies on a 4-fold site of O, with 4 Al at 2.14 to 2.24 Å, 6 O at 2.63 to 2.77 Å and 1 C at 2.73 Å. Those two atoms are 2.73 Å apart.", "relaxation_energy_eV": {"HSE06": 1.2, "DD-r²SCAN": 1.26, "HISS": 1.26, "r²SCAN": 1.18}, "phonon_energy_meV": {"HSE06": 61, "DD-r²SCAN": 62, "HISS": 62, "r²SCAN": 61}, "Huang_Rhys_factor": {"HSE06": 17.0, "DD-r²SCAN": 18.0, "HISS": 18.0, "r²SCAN": 17.0}}], "electron_capture": {"reaction": "C_O–Cl_O(0) + e⁻ → C_O–Cl_O(-1)", "centre": "neutral", "energy_released_eV": {"HSE06": 2.82, "DD-r²SCAN": 3.6, "HISS": 3.37, "r²SCAN": 2.56}, "Marcus's_barrier_eV": {"HSE06": 0.53, "DD-r²SCAN": 1.05, "HISS": 0.85, "r²SCAN": 0.39}, "emitted_light_eV": {"HSE06": 1.62, "DD-r²SCAN": 2.34, "HISS": 2.11, "r²SCAN": 1.38}, "its_width_at_0_K_eV": {"HSE06": 0.7, "DD-r²SCAN": 0.72, "HISS": 0.72, "r²SCAN": 0.7}, "absorbed_light_that_frees_the_carrier_eV": {"HSE06": 4.05, "DD-r²SCAN": 4.89, "HISS": 4.67, "r²SCAN": 3.77}, "direct_multiphonon_cross_section_at_300_K_cm²": {"HSE06": 3.5e-20, "DD-r²SCAN": 1.3e-23, "HISS": 2.4e-22, "r²SCAN": 3.4e-19}, "its_range_among_the_hybrids_in_decades": 3.4, "in_HSE06": {"coupling_eV_per_u½Å": 0.014, "coupling_taken_at": "C_O–Cl_O(-1)", "Sommerfeld_factor_at_300_K": 1.0, "coefficient_at_300_K_cm³_per_s": 6.6e-13, "cross_section_cm²": {"150 K": 2.7e-20, "450 K": 7.7e-20}, "its_activation_energy_near_300_K_eV": 0.03}}, "hole_capture": {"reaction": "C_O–Cl_O(-1) + h⁺ → C_O–Cl_O(0)", "centre": "attractive", "energy_released_eV": {"HSE06": 5.29, "DD-r²SCAN": 6.55, "HISS": 6.07, "r²SCAN": 4.59}, "barrier_on_the_curves_eV": {"HSE06": "over 2.5", "DD-r²SCAN": "over 2.5", "HISS": "over 2.5"}, "Marcus's_barrier_eV": {"HSE06": "over 2.5", "DD-r²SCAN": "over 2.5", "HISS": "over 2.5", "r²SCAN": 2.41}, "emitted_light_eV": {"HSE06": 4.06, "DD-r²SCAN": 5.26, "HISS": 4.78, "r²SCAN": 3.38}, "its_width_at_0_K_eV": {"HSE06": 0.72, "DD-r²SCAN": 0.74, "HISS": 0.74, "r²SCAN": 0.72}, "absorbed_light_that_frees_the_carrier_eV": {"HSE06": 6.49, "DD-r²SCAN": 7.81, "HISS": 7.34, "r²SCAN": 5.77}, "doubts_on_the_cross_section": "In HSE06 the capture releases over three times its relaxation energy, where one vibration gives far too little, and other routes usually take over. An attractive centre often captures much faster through its hydrogen-like states.", "direct_multiphonon_cross_section_at_300_K_cm²": {"HSE06": "under 1e-24", "DD-r²SCAN": "under 1e-24", "HISS": "under 1e-24", "r²SCAN": "under 1e-24"}, "in_HSE06": {"coupling_eV_per_u½Å": 0.024, "coupling_taken_at": "C_O–Cl_O(0)", "Sommerfeld_factor_at_300_K": 15.0}}, "agreement_between_methods": {"the_level_lies": {"in the gap's upper half": "HSE06, DD-r²SCAN, HISS and r²SCAN"}, "the_lower_barrier_on_the_curves_is": {"the electron's": "HSE06, DD-r²SCAN, HISS and r²SCAN"}, "the_electron's_capture_is": {"inverted": "HSE06, DD-r²SCAN, HISS and r²SCAN"}, "the_hole's_capture_is": {"inverted": "HSE06, DD-r²SCAN, HISS and r²SCAN"}, "range_of_λ_among_the_hybrids_as_percent_of_its_mean": 5}, "atoms_in_HSE06": {"orbital_that_takes_the_carrier": "By Löwdin's projections at x = 0.5 and one k-point, which can make like atoms differ, it has 69% on C1 (mostly p), and 0% on the half of the atoms that is furthest from the defect.", "bonds_and_near_distances_that_change_most_Å_from_0_to_-1": ["Al1–O2 2.027 → 2.123", "Al2–O4 1.963 → 2.048", "Al3–C1 1.967 → 1.884", "Al1–O3 1.940 → 2.022", "Al4–O1 1.957 → 2.035", "Al7–Cl1 2.279 → 2.203"], "columns": "atom | place at x = 0, in Å from the defect's middle | move to x = 1, in Å | moments at x = 0 and 1, in μB | Bader charges likewise", "nearest_atoms": ["C1 | 0.44 -0.62 1.07 | 0.02 0.02 0.01 | 0.58 0.00 | -2.32 -2.96", "Cl1 | -0.44 0.62 -1.07 | -0.02 0.06 -0.07 | 0.07 0.00 | -0.93 -0.98", "Al1 | 1.09 -2.17 0.19 | 0.00 0.04 0.11 | 0.05 0.00 | 2.54 2.52", "Al2 | -1.28 -0.75 1.90 | 0.05 0.01 -0.08 | 0.05 0.00 | 2.54 2.52", "Al3 | 1.53 0.51 -0.12 | -0.07 -0.02 0.03 | 0.05 0.00 | 2.54 2.53", "Al4 | 1.00 0.70 2.42 | 0.00 -0.07 0.01 | 0.05 0.00 | 2.56 2.54", "Al5 | -1.39 -1.00 -2.12 | 0.00 0.00 0.01 | 0.00 0.00 | 2.57 2.57", "Al6 | -1.28 2.14 0.37 | 0.01 -0.01 0.00 | 0.01 0.00 | 2.58 2.58", "Al7 | -1.36 2.10 -2.54 | -0.01 0.00 -0.02 | 0.01 0.00 | 2.58 2.57", "O1 | 0.37 2.03 1.12 | 0.00 0.03 -0.01 | 0.01 0.00 | -1.71 -1.72", "O2 | -0.37 -2.20 -1.21 | -0.01 0.00 -0.01 | 0.00 0.00 | -1.73 -1.73", "O3 | 1.83 -3.38 -1.13 | 0.00 0.00 0.02 | 0.00 0.00 | -1.73 -1.73", "O4 | -2.75 -0.72 3.21 | 0.00 0.00 -0.01 | 0.00 0.00 | -1.73 -1.72"]}, "curves_in_HSE06": {"columns": "x | Q in u½Å | the cell's energy in eV above its own minimum, of C_O–Cl_O(0) | of C_O–Cl_O(-1). Brackets mark a point that the curve leaves out, as one charge's electrons are changing their state there or before it, and a dash one that wasn't obtained.", "points": ["-1.78 | -2.42 | 2.599 | 5.910", "-1.30 | -1.77 | 1.399 | 4.132", "-0.85 | -1.16 | 0.599 | 2.703", "-0.41 | -0.56 | 0.139 | 1.585", "0.00 | 0.00 | 0.000 | 0.805", "0.25 | 0.34 | 0.052 | 0.456", "0.50 | 0.68 | 0.208 | 0.204", "0.75 | 1.02 | 0.469 | 0.051", "1.00 | 1.36 | 0.836 | 0.000", "1.41 | 1.93 | 1.676 | 0.143", "1.85 | 2.52 | 2.871 | 0.604", "2.29 | 3.12 | 4.408 | 1.404", "2.74 | 3.74 | 6.356 | 2.605"]}, "host_crystal": {"primitive_cell_Å": ["-4.7596 0.0000 0.0000", "2.3798 -4.1219 0.0000", "-2.3798 1.3740 4.3321"], "supercell_matrix": [[-2, -3, -1], [0, 2, -1], [3, 0, -1]], "nearest_image_Å": 12.7, "means_over_directions_in_r²SCAN": {"optical_permittivity": 3.1, "static_permittivity": 10.1, "mean_longitudinal_optical_phonon_meV": 108}, "masses_of_one_band_and_valley_in_HSE06": {"electron": {"density_of_states": 0.38, "harmonic_mean": 0.38}, "hole": {"density_of_states": 2.1, "harmonic_mean": 0.9}}}, "notes_on_the_results": {"notes_with_values_in_HSE06_unless_they_name_another_method": ["This C_O–Cl_O(-1) lies 0.88 eV above the lowest that was found at that charge, which is no longer the defect as it's named. The level between the two charges' lowest states is at 4.41 eV from the valence band's edge."]}, "run_times": ["HSE06 relaxation and search for lower electronic states in our DFT code, 4 runs (190 atoms): 19 to 31 s each on one H100.", "HSE06 in our DFT code: both charges' relaxations, the points of both curves, and the searches for lower electronic states (190 atoms): 149 s on one H100.", "HSE06 relaxation of the perfect supercell, and band edges in the primitive cell, in our DFT code (190 atoms): 22 s on one H200.", "HSE06 electron–phonon couplings with the band edges in our DFT code (190 atoms): 111 s on one H100.", "DD-r²SCAN in our DFT code: both charges' relaxations, the points of both curves, and the searches for lower electronic states (190 atoms): 206 s on one H100.", "DD-r²SCAN relaxation of the perfect supercell, and band edges in the primitive cell, in our DFT code (190 atoms): 14 s on one H200.", "HISS in our DFT code: both charges' relaxations, the points of both curves, and the searches for lower electronic states (190 atoms): 225 s on one H100.", "HISS relaxation of the perfect supercell, and band edges in the primitive cell, in our DFT code (190 atoms): 28 s on one H200.", "r²SCAN in our DFT code: both charges' relaxations, the points of both curves, and the searches for lower electronic states (190 atoms): 545 s on 32 vCPUs (Intel Xeon 6975P-C).", "r²SCAN relaxation of the perfect supercell, and band edges in the primitive cell, in our DFT code (190 atoms): 12 s on 32 vCPUs (AMD EPYC)."]}